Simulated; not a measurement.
{"series": "Wet etching of Si(OH)₃–OSiH₃, with 1 further water molecule", "what_changes": "the etchant", "about": "These values are gathered from the members' own records, and the series may have further members that aren't given here. A pair of members is compared in the methods that have both. The methods disagree on it if two put it in opposite orders, each by more than any stated margin, and it's otherwise too close to tell if one is within that margin. Signs are counted likewise. A percentage is null where the mean size is within the margin. Agreement between methods doesn't show that they're right.", "quantities": [{"quantity": "the free-energy barrier at 25 °C, in kJ/mol, as the largest rise from the separate reactants, their complex or an intermediate", "methods_and_checks": ["Each cluster is a free molecule, whose name gives the bond that breaks after a dash, or as atoms 1 and 2 of its SMILES, and one step's rate isn't a film's etch rate. The functionals' values are def2-TZVPD single points by PySCF 2.15.1, in SMD water unless another continuum is named, on B3LYP-D4's structures, which a learned potential proposed, and with B3LYP-D4's vibrations. Any CCSD(T) is Psi4 1.11's DLPNO, with MP2's correction to the basis limit and ωB97M-V's solvation. The separate reactants are the cluster alone, and the etchant with its waters, each at 1 mol/L but for water, which is pure. Every method's barrier is along the path whose top is the lowest found by ωB97M-V, though it may start from a minimum beside that path, and every method's highest free energy is on that same path, which needn't be the lowest by the other methods. These calculations missed their check against measurements. ωB97M-V's barriers are 13 kJ/mol (17%) off on average for molecules in water, and order 49 of 53 clearly different pairs rightly, but its differences are about as far off as the measured ones are large. Against films' etch rates it's 27 kJ/mol (30%) off for Si, Ge and their compounds, and 44 (54%) too low for metals' oxides. It orders only 24 of 35 clear pairs of films rightly, and wrongly makes nitride faster than silica in dilute HF, and Ge slower than Si in H₂O₂.", {"for": ["OH⁻", "H₃O⁺ (hydrolysis)", "F⁻", "HF₂⁻"], "about": "The continuum alone hydrates a small ion too weakly, so with few waters the separate reactants lie too high, by tens of kJ/mol where there are none, and the levels above them are too low. The barrier can still be much higher, with so little water to carry a proton or hydrate the group that leaves."}, {"for": ["OH⁻", "H₃O⁺ (hydrolysis)"], "about": "Water's own path also runs in such a bath, so a barrier above water's doesn't mean that this etchant slows the step."}], "members": [{"member": "water", "note": "Associative.", "ωB97M-V": 112.5, "PBE0-D3(BJ)": 109.2, "r²SCAN-D4": 100.1, "LC-ωPBE-D3(BJ)": 112.3, "CCSD(T)": 121.7, "ωB97M-V in C-PCM": 117.2}, {"member": "OH⁻", "note": "Associative.", "ωB97M-V": 48.5, "PBE0-D3(BJ)": 53.8, "r²SCAN-D4": 49.4, "LC-ωPBE-D3(BJ)": 51.8, "CCSD(T)": 51.8, "ωB97M-V in C-PCM": 41.7}, {"member": "H₃O⁺ (hydrolysis)", "note": "Associative.", "ωB97M-V": 75.3, "PBE0-D3(BJ)": 80.1, "r²SCAN-D4": 80.0, "LC-ωPBE-D3(BJ)": 78.2, "CCSD(T)": 79.4, "ωB97M-V in C-PCM": 66.6}, {"member": "HF", "note": "Associative.", "ωB97M-V": 73.0, "PBE0-D3(BJ)": 76.4, "r²SCAN-D4": 65.0, "LC-ωPBE-D3(BJ)": 78.0, "CCSD(T)": 82.2, "ωB97M-V in C-PCM": 80.8}, {"member": "F⁻", "note": "Associative.", "ωB97M-V": 39.7, "PBE0-D3(BJ)": 43.4, "r²SCAN-D4": 37.0, "LC-ωPBE-D3(BJ)": 45.8, "CCSD(T)": 39.7, "ωB97M-V in C-PCM": 38.4}, {"member": "HF₂⁻", "note": "Associative.", "ωB97M-V": 38.4, "PBE0-D3(BJ)": 44.3, "r²SCAN-D4": 37.5, "LC-ωPBE-D3(BJ)": 46.6, "CCSD(T)": 41.0, "ωB97M-V in C-PCM": 41.2}, {"member": "H₃PO₄", "note": "Associative.", "ωB97M-V": 76.8, "PBE0-D3(BJ)": 71.1, "r²SCAN-D4": 65.1, "LC-ωPBE-D3(BJ)": 72.9, "ωB97M-V in C-PCM": 75.8}], "agreement": {"margin": 4.0, "all methods": {"on_each_member's_sign": {"agree": 7, "disagree": 0}, "on_each_pair's_order": {"agree": 15, "disagree": 2, "too_close_to_tell": 4}}, "PBE0-D3(BJ) against ωB97M-V": {"on_each_member's_sign": {"agree": 7, "disagree": 0}, "on_each_pair's_order": {"agree": 17, "disagree": 0, "too_close_to_tell": 4}, "mean_difference": 2.01, "mean_absolute_difference_as_percent_of_the_mean_size": 6.9, "mean_absolute_difference_in_changes_between_members_as_percent_of_their_mean_size": 16.5}, "r²SCAN-D4 against ωB97M-V": {"on_each_member's_sign": {"agree": 7, "disagree": 0}, "on_each_pair's_order": {"agree": 17, "disagree": 0, "too_close_to_tell": 4}, "mean_difference": -4.3, "mean_absolute_difference_as_percent_of_the_mean_size": 8.9, "mean_absolute_difference_in_changes_between_members_as_percent_of_their_mean_size": 25.9}, "LC-ωPBE-D3(BJ) against ωB97M-V": {"on_each_member's_sign": {"agree": 7, "disagree": 0}, "on_each_pair's_order": {"agree": 17, "disagree": 0, "too_close_to_tell": 4}, "mean_difference": 3.06, "mean_absolute_difference_as_percent_of_the_mean_size": 6.4, "mean_absolute_difference_in_changes_between_members_as_percent_of_their_mean_size": 15.8}, "ωB97M-V in C-PCM against ωB97M-V": {"on_each_member's_sign": {"agree": 7, "disagree": 0}, "on_each_pair's_order": {"agree": 15, "disagree": 0, "too_close_to_tell": 6}, "mean_difference": -0.357, "mean_absolute_difference_as_percent_of_the_mean_size": 7.1, "mean_absolute_difference_in_changes_between_members_as_percent_of_their_mean_size": 23.7}, "CCSD(T) against ωB97M-V": {"on_each_member's_sign": {"agree": 6, "disagree": 0}, "on_each_pair's_order": {"agree": 13, "disagree": 0, "too_close_to_tell": 2}, "mean_difference": 4.73, "mean_absolute_difference_as_percent_of_the_mean_size": 7.3, "mean_absolute_difference_in_changes_between_members_as_percent_of_their_mean_size": 13.3}}}, {"quantity": "the path's highest free energy above the separate reactants at 25 °C, in kJ/mol", "methods_and_checks": ["Each cluster is a free molecule, whose name gives the bond that breaks after a dash, or as atoms 1 and 2 of its SMILES, and one step's rate isn't a film's etch rate. The functionals' values are def2-TZVPD single points by PySCF 2.15.1, in SMD water unless another continuum is named, on B3LYP-D4's structures, which a learned potential proposed, and with B3LYP-D4's vibrations. Any CCSD(T) is Psi4 1.11's DLPNO, with MP2's correction to the basis limit and ωB97M-V's solvation. The separate reactants are the cluster alone, and the etchant with its waters, each at 1 mol/L but for water, which is pure. Every method's barrier is along the path whose top is the lowest found by ωB97M-V, though it may start from a minimum beside that path, and every method's highest free energy is on that same path, which needn't be the lowest by the other methods. These calculations missed their check against measurements. ωB97M-V's barriers are 13 kJ/mol (17%) off on average for molecules in water, and order 49 of 53 clearly different pairs rightly, but its differences are about as far off as the measured ones are large. Against films' etch rates it's 27 kJ/mol (30%) off for Si, Ge and their compounds, and 44 (54%) too low for metals' oxides. It orders only 24 of 35 clear pairs of films rightly, and wrongly makes nitride faster than silica in dilute HF, and Ge slower than Si in H₂O₂.", {"for": ["OH⁻", "H₃O⁺ (hydrolysis)", "F⁻", "HF₂⁻"], "about": "The continuum alone hydrates a small ion too weakly, so with few waters the separate reactants lie too high, by tens of kJ/mol where there are none, and the levels above them are too low. The barrier can still be much higher, with so little water to carry a proton or hydrate the group that leaves."}, {"for": ["OH⁻", "H₃O⁺ (hydrolysis)"], "about": "Water's own path also runs in such a bath, so a barrier above water's doesn't mean that this etchant slows the step."}], "members": [{"member": "water", "ωB97M-V": 112.5, "PBE0-D3(BJ)": 109.2, "r²SCAN-D4": 100.1, "LC-ωPBE-D3(BJ)": 112.3, "CCSD(T)": 121.7, "ωB97M-V in C-PCM": 117.2}, {"member": "OH⁻", "ωB97M-V": 17.6, "PBE0-D3(BJ)": 20.5, "r²SCAN-D4": 13.1, "LC-ωPBE-D3(BJ)": 24.7, "CCSD(T)": 21.1, "ωB97M-V in C-PCM": 0.2}, {"member": "H₃O⁺ (hydrolysis)", "ωB97M-V": 75.3, "PBE0-D3(BJ)": 80.1, "r²SCAN-D4": 80.0, "LC-ωPBE-D3(BJ)": 78.2, "CCSD(T)": 79.4, "ωB97M-V in C-PCM": 66.6}, {"member": "HF", "ωB97M-V": 73.0, "PBE0-D3(BJ)": 76.4, "r²SCAN-D4": 65.0, "LC-ωPBE-D3(BJ)": 78.0, "CCSD(T)": 82.2, "ωB97M-V in C-PCM": 80.8}, {"member": "F⁻", "ωB97M-V": 20.8, "PBE0-D3(BJ)": 21.8, "r²SCAN-D4": 10.5, "LC-ωPBE-D3(BJ)": 32.3, "CCSD(T)": 18.8, "ωB97M-V in C-PCM": 17.9}, {"member": "HF₂⁻", "ωB97M-V": 38.4, "PBE0-D3(BJ)": 44.3, "r²SCAN-D4": 35.3, "LC-ωPBE-D3(BJ)": 46.6, "CCSD(T)": 41.0, "ωB97M-V in C-PCM": 41.2}, {"member": "H₃PO₄", "ωB97M-V": 76.8, "PBE0-D3(BJ)": 71.1, "r²SCAN-D4": 65.1, "LC-ωPBE-D3(BJ)": 72.9, "ωB97M-V in C-PCM": 75.8}], "agreement": {"margin": 4.0, "all methods": {"on_each_member's_sign": {"agree": 6, "disagree": 0, "too_close_to_tell": 1}, "on_each_pair's_order": {"agree": 17, "disagree": 2, "too_close_to_tell": 2}}, "PBE0-D3(BJ) against ωB97M-V": {"on_each_member's_sign": {"agree": 7, "disagree": 0}, "on_each_pair's_order": {"agree": 17, "disagree": 0, "too_close_to_tell": 4}, "mean_difference": 1.29, "mean_absolute_difference_as_percent_of_the_mean_size": 6.5, "mean_absolute_difference_in_changes_between_members_as_percent_of_their_mean_size": 12.3}, "r²SCAN-D4 against ωB97M-V": {"on_each_member's_sign": {"agree": 7, "disagree": 0}, "on_each_pair's_order": {"agree": 17, "disagree": 0, "too_close_to_tell": 4}, "mean_difference": -6.47, "mean_absolute_difference_as_percent_of_the_mean_size": 13.2, "mean_absolute_difference_in_changes_between_members_as_percent_of_their_mean_size": 17.1}, "LC-ωPBE-D3(BJ) against ωB97M-V": {"on_each_member's_sign": {"agree": 7, "disagree": 0}, "on_each_pair's_order": {"agree": 17, "disagree": 0, "too_close_to_tell": 4}, "mean_difference": 4.37, "mean_absolute_difference_as_percent_of_the_mean_size": 9.4, "mean_absolute_difference_in_changes_between_members_as_percent_of_their_mean_size": 15.5}, "ωB97M-V in C-PCM against ωB97M-V": {"on_each_member's_sign": {"agree": 6, "disagree": 0, "too_close_to_tell": 1}, "on_each_pair's_order": {"agree": 17, "disagree": 0, "too_close_to_tell": 4}, "mean_difference": -2.1, "mean_absolute_difference_as_percent_of_the_mean_size": 10.9, "mean_absolute_difference_in_changes_between_members_as_percent_of_their_mean_size": 24.9}, "CCSD(T) against ωB97M-V": {"on_each_member's_sign": {"agree": 6, "disagree": 0}, "on_each_pair's_order": {"agree": 13, "disagree": 0, "too_close_to_tell": 2}, "mean_difference": 4.43, "mean_absolute_difference_as_percent_of_the_mean_size": 9.1, "mean_absolute_difference_in_changes_between_members_as_percent_of_their_mean_size": 11.4}}}, {"quantity": "the free energy of the whole reaction with the neutral reagent, between separate molecules with no explicit water at 25 °C, in kJ/mol", "methods_and_checks": ["Each cluster is a free molecule, whose name gives the bond that breaks after a dash, or as atoms 1 and 2 of its SMILES, and one step's rate isn't a film's etch rate. The functionals' values are def2-TZVPD single points by PySCF 2.15.1, in SMD water unless another continuum is named, on B3LYP-D4's structures, which a learned potential proposed, and with B3LYP-D4's vibrations. Any CCSD(T) is Psi4 1.11's DLPNO, with MP2's correction to the basis limit and ωB97M-V's solvation. The separate reactants are the cluster alone, and the etchant with its waters, each at 1 mol/L but for water, which is pure.", "Against eight measured equilibria, ωB97M-V's net reactions are 28 kJ/mol (109%) too favourable for the four in which HF replaces a borate's OH, and 6 (47%) off on average for the rest.", {"for": ["HF"], "about": "Against the NBS tables (Wagman et al., J. Phys. Chem. Ref. Data 11, Suppl. 2, 1982), ωB97M-V in SMD hydrates a lone HF 14 kJ/mol (43%) too weakly, and a water 4 kJ/mol (16%) too strongly, which by itself makes the side with HF too high."}], "members": [{"member": "water", "ωB97M-V": 4.7, "PBE0-D3(BJ)": 5.0, "r²SCAN-D4": 3.9, "LC-ωPBE-D3(BJ)": 6.6, "CCSD(T)": 7.1, "ωB97M-V in C-PCM": 5.4}, {"member": "HF", "ωB97M-V": -29.5, "PBE0-D3(BJ)": -27.8, "r²SCAN-D4": -32.4, "LC-ωPBE-D3(BJ)": -26.5, "CCSD(T)": -28.0, "ωB97M-V in C-PCM": -26.4}, {"member": "H₃PO₄", "ωB97M-V": 12.1, "PBE0-D3(BJ)": 12.0, "r²SCAN-D4": 12.3, "LC-ωPBE-D3(BJ)": 12.2, "CCSD(T)": 12.9, "ωB97M-V in C-PCM": 11.0}], "agreement": {"margin": 4.0, "all methods": {"on_each_member's_sign": {"agree": 2, "disagree": 0, "too_close_to_tell": 1}, "on_each_pair's_order": {"agree": 3, "disagree": 0}}, "PBE0-D3(BJ) against ωB97M-V": {"on_each_member's_sign": {"agree": 3, "disagree": 0}, "on_each_pair's_order": {"agree": 3, "disagree": 0}, "mean_difference": 0.633, "mean_absolute_difference_as_percent_of_the_mean_size": 4.5, "mean_absolute_difference_in_changes_between_members_as_percent_of_their_mean_size": 4.3}, "r²SCAN-D4 against ωB97M-V": {"on_each_member's_sign": {"agree": 2, "disagree": 0, "too_close_to_tell": 1}, "on_each_pair's_order": {"agree": 3, "disagree": 0}, "mean_difference": -1.17, "mean_absolute_difference_as_percent_of_the_mean_size": 8.4, "mean_absolute_difference_in_changes_between_members_as_percent_of_their_mean_size": 7.5}, "LC-ωPBE-D3(BJ) against ωB97M-V": {"on_each_member's_sign": {"agree": 3, "disagree": 0}, "on_each_pair's_order": {"agree": 3, "disagree": 0}, "mean_difference": 1.67, "mean_absolute_difference_as_percent_of_the_mean_size": 10.8, "mean_absolute_difference_in_changes_between_members_as_percent_of_their_mean_size": 7.0}, "CCSD(T) against ωB97M-V": {"on_each_member's_sign": {"agree": 3, "disagree": 0}, "on_each_pair's_order": {"agree": 3, "disagree": 0}, "mean_difference": 1.57, "mean_absolute_difference_as_percent_of_the_mean_size": 10.2, "mean_absolute_difference_in_changes_between_members_as_percent_of_their_mean_size": 3.8}, "ωB97M-V in C-PCM against ωB97M-V": {"on_each_member's_sign": {"agree": 3, "disagree": 0}, "on_each_pair's_order": {"agree": 3, "disagree": 0}, "mean_difference": 0.9, "mean_absolute_difference_as_percent_of_the_mean_size": 10.6, "mean_absolute_difference_in_changes_between_members_as_percent_of_their_mean_size": 10.1}}}]}